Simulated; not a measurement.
{"formula": "Zr4C2Bi", "space_group": "R-3m", "property": "electric field gradients and quadrupole couplings", "method": {"name": "r²SCAN", "program": "dft", "known_error": "In our tests on 74 crystals, none a known magnet or with a U, 83 quadrupole couplings lay typically 10% from the measured ones, but small ones can be far off, and in four salts with nearly degenerate d orbitals Fe's Mössbauer splittings were mostly 1.6 to 3 times too large."}, "notes": ["The gradients are for atoms at rest. Vzz is the tensor's principal value of largest size. A coupling is the size of eQVzz/h, for the isotope's tabulated quadrupole moment Q (Stone, IAEA, INDC(NDS)-0833, 2021, and for Bi arXiv:2503.19488). A site's number counts its element's sites in the structure's order. The gradients are calculated with harder PAW data than usual, which can change the gradients at elements other than Bi by about a tenth.", "Spin–orbit coupling is left out, which can move the gradients at and beside Bi. In our tests it moved some heavy elements' by next to nothing, and Bi's in Bi₂Se₃ by over half.", "The gradients are those of the magnetic state, whose order, uneven filling of the orbitals or slight distortion can give a site a gradient or an asymmetry that the structure's symmetry forbids. Where it makes a site's atoms differ, the largest is given. An NQR line leaves out the hyperfine field of that order, which would split it."], "caution": "Some of these results are doubtful; see the notes after them.", "values": {"sites": {"Zr1": {"Vzz_1e21_V_per_m2": 0.49, "asymmetry": 0.0, "isotope": "91Zr", "quadrupole_coupling_size_MHz": 2.11, "highest_NQR_line_MHz": 0.632}, "Zr2": {"Vzz_1e21_V_per_m2": 4.34, "asymmetry": 0.0, "isotope": "91Zr", "quadrupole_coupling_size_MHz": 18.5, "highest_NQR_line_MHz": 5.54}, "C": {"Vzz_1e21_V_per_m2": 0.12, "asymmetry": 0.0}, "Bi": {"Vzz_1e21_V_per_m2": -58.3, "asymmetry": 0.0, "Vzz_axis": "along c", "isotope": "209Bi", "quadrupole_coupling_size_MHz": 595, "highest_NQR_line_MHz": 99.2}}}, "structure": {"cell": {"a": 3.411, "c": 38.128}, "sites": [["Zr", "6c", 0, 0, 0.1296], ["Zr", "6c", 0, 0, 0.268], ["C", "6c", 0, 0, 0.4292], ["Bi", "3a", 0, 0, 0]], "relaxed_in": "r²SCAN", "starting_structure": "a calculated one from the Alexandria database"}, "ground_state": {"method": "r²SCAN", "program": "dft", "energy_above_hull_meV_per_atom": 95, "magnetic_order": "ferromagnetic", "kind_of_order_is_decided_in_this_method": false}, "notes_on_the_results": {"notes": ["By Löwdin's projections, Bi's p orbital along the axis of Vzz holds 1.37 electrons, and the two across it 1.09 each on average. These counts move charge from anions to cations, so they compare only between sites with like neighbours, and to about 0.03 electron. In our tests such counts followed large changes of a gradient, but not always those of about 10%.", "At Zr1, Zr2 and C, a coarser mesh of k-points may change the gradient by up to a quarter, or by 0.04 × 10²¹ V/m² where it is small.", "The remaining notes are on the crystal's structure and ground state.", "The magnetic order is undecided, since a rougher run with opposed spins, which are slight within the atomic spheres, ended near or below parallel spins and wasn't followed up. DFT often gives a metal weak moments that the real one lacks, so this one's may not be real."]}, "run_times": {"this_property": ["r²SCAN single point with electric field gradients, 2 runs (7 atoms, spin-polarised, 800 eV cutoff): 26 s (1,600 k-points) and 83 s (3,125 k-points) on 16 vCPUs.", "r²SCAN single point (7 atoms, 675 k-points, spin-polarised): 69 s on 4 vCPUs (Intel Xeon).", "Together these used 34 vCPU-minutes."]}}